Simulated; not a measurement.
{"formula": "CuMgP2O7", "space_group": "C2", "property": "band gap", "method": {"name": "HSE06, without phonons or spin–orbit coupling", "program": "dft", "known_error": "In our tests on nine magnetic oxides of copper, HSE06's gap was always wider than the measured one, by 1.4 eV on average."}, "notes": ["Whether the gap is direct is judged in the zone of the magnetic cell, which is twice as large as the crystal's primitive cell and folds its bands.", "Excitations within a partly filled d shell can absorb light far below this gap.", "The remaining notes are on the crystal's structure and ground state.", "r²SCAN can choose the wrong magnetic order, or give one to a crystal that really has none."], "caution": "The crystal's structure or ground state is in some doubt; see the notes after the results.", "structure": {"cell": {"a": 6.599, "b": 8.191, "c": 4.541, "beta": 106.4}, "sites": [["Cu", "2a", 0, 0, 0], ["Mg", "2a", 0, 0.3759, 0], ["P", "4c", 0.2085, 0.6982, 0.408], ["O", "2b", 0, 0.7394, 0.5], ["O", "4c", 0.1199, 0.1884, 0.2835], ["O", "4c", 0.1928, 0.5407, 0.2369], ["O", "4c", 0.2302, 0.8468, 0.212]], "relaxed_in": "r²SCAN", "starting_structure": "a calculated one from the Open Quantum Materials Database"}, "values": {"band_gap_eV": 3.94, "gap_type": "indirect", "least_direct_gap_eV": 4.04, "sizes_of_the_largest_moments_within_atomic_spheres_μB": {"Cu": 0.8}}, "ground_state": {"method": "r²SCAN", "program": "dft", "energy_above_hull_meV_per_atom": 22, "band_gap_eV": 1.43, "magnetic_order": "antiferromagnetic"}, "notes_on_the_results": {"notes": ["The remaining notes are on the crystal's structure and ground state.", "The crystal lies 22 meV per atom above another structure of this formula, one from the Materials Project in space group P-1."]}, "run_times": {"this_property": ["HSE06 single point with band energies (22 atoms, 30 k-points, bands at 4 k-points, spin-polarised): 56 s on 16 vCPUs (AMD EPYC)."]}}